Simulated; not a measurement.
{"formula": "CsKSn2Bi2", "space_group": "P3m1", "property": "band gap", "method": {"name": "HSE06, without phonons or spin–orbit coupling, but for the values that name the coupling", "program": "dft", "known_error": "In our tests on 27 semiconductors to which it gave under 1 eV, HSE06 missed the measured gap by 0.2 eV on average."}, "notes": ["HSE06's band edges were sought on its k-mesh, at points where the ground state's bands lie at or near their edges, and where its own levels pointed to a narrower gap. So a place that symmetry doesn't fix is usually taken from those bands, and is only rough.", "The change that spin–orbit coupling makes to the gap is from HSE06 made self-consistent with it.", "Coordinates of k are in the reciprocal axes of the conventional cell.", "The remaining notes are on the crystal's structure and ground state.", "The ground state's two gaps alone don't show whether spin–orbit coupling has inverted the bands."], "caution": "Some of these results are doubtful; see the notes after them.", "structure": {"cell": {"a": 4.535, "c": 13.541}, "sites": [["Cs", "1a", 0, 0, 0], ["K", "1b", "1/3", "2/3", 0.4995], ["Sn", "1c", "2/3", "1/3", 0.3143], ["Sn", "1c", "2/3", "1/3", 0.7878], ["Bi", "1a", 0, 0, 0.6805], ["Bi", "1b", "1/3", "2/3", 0.2071]], "relaxed_in": "r²SCAN+rVV10", "starting_structure": "a calculated one from the Open Quantum Materials Database"}, "values": {"band_gap_eV": 0.18, "gap_type": "indirect", "valence_top_at": "near k = (0.04, 0.03, 0)", "conduction_bottom_at": "Γ", "least_direct_gap_eV": 0.28, "least_direct_gap_at": "near k = (0.04, 0.01, 0)", "band_gap_with_spin_orbit_eV": 0.15, "least_direct_gap_with_spin_orbit_eV": 0.21}, "ground_state": {"method": "r²SCAN+rVV10", "program": "dft", "energy_above_hull_meV_per_atom": 7, "band_gap_eV": 0.16, "band_gap_with_spin_orbit_eV": 0.14, "magnetic_order": "none"}, "notes_on_the_results": {"notes": ["At their nearest, the two edges' k-points lie 0.09 Å⁻¹ apart.", "In so narrow a gap the coupling may have inverted the bands, which this calculation doesn't check."]}, "run_times": {"this_property": ["HSE06 single point with band energies, 8 runs (6 atoms): from 15 s (54 k-points, bands at 4 k-points) to 77 s (72 k-points, bands at 21 k-points) on 16 vCPUs, summing to 5.7 min.", "HSE06+SOC single point with band energies, 4 runs (6 atoms, 54 k-points): from 4.9 min (bands at 20 k-points) to 5.8 min (bands at 21 k-points) on 16 vCPUs, summing to 22 min.", "Together these used 7.4 vCPU-hours."]}}